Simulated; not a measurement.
{"formula": "MnHf5N6", "space_group": "C2/m", "property": "magnetic ground state among collinear orders", "method": {"name": "r²SCAN", "program": "dft", "known_error": "On metals of V to Ni other than oxides and halides in our tests, it told rightly whether a magnet has a net moment or is an antiferromagnet in 82 of 96, made strong magnets' net moments 14% too large on average, and gave moments to 13 of 22 that have no magnetic order. Its competing phases and elements may have used any of our builds. Put on one zero, their energies agreed within 0.13 meV per atom in nine of ten, but about one magnetic run in fifty ended in another state."}, "notes": ["The moments are spins alone, and a site's is that within a sphere whose radius is about 0.4 of its atom's shortest bond.", "A label such as N1 counts that element's sites, in the structure's order.", "The values with spin–orbit coupling rest on a further run, with no atom moved and the spins started along c. All the others leave it out.", "Plain r²SCAN's moments in the antiferromagnetic metals that we tested were about right where the measured ones are large, but 1 to 2 μB too high where those are about 2 μB or less. Plain r²SCAN also gives moments, small or large, to many metals that have no magnetic order."], "caution": "Some of these results are doubtful; see the notes after them.", "values": {"magnetic_order": "antiferromagnetic", "kind_of_order_is_decided_in_this_method": true, "net_moment_μB_per_formula_unit": 0.0, "site_moments_μB": {"Mn": [3.98, -3.98], "N1": [0.05, -0.05], "N2": [0.05, -0.05]}, "with_spin_orbit": {"sizes_of_spin_moments_μB": {"Mn": 3.97}}, "without_it_on_the_same_k_points": {"sizes_of_spin_moments_μB": {"Mn": 3.97}}, "list_of_orders": [{"order": "the ground state's order (spins opposed in 5/8 of the Mn–Mn pairs at 5.53 Å and half at 6.38 Å)", "energy_meV_per_magnetic_atom": -53}, {"order": "spins opposed in half of the Mn–Mn pairs at 5.53 Å and all at 6.38 Å", "energy_meV_per_magnetic_atom": -41}, {"order": "spins opposed in 3/4 of the Mn–Mn pairs at 5.53 Å and none at 6.38 Å", "energy_meV_per_magnetic_atom": -40}, {"order": "spins opposed in 3/4 of the Mn–Mn pairs at 5.53 Å and all at 6.38 Å", "energy_meV_per_magnetic_atom": -36}, {"order": "parallel spins", "energy_meV_per_magnetic_atom": 0}]}, "structure": {"cell": {"a": 5.527, "b": 9.577, "c": 5.524, "beta": 109.48}, "sites": [["Mn", "2a", 0, 0, 0], ["Hf", "2d", 0, 0.5, 0.5], ["Hf", "4g", 0, 0.3342, 0], ["Hf", "4h", 0, 0.1614, 0.5], ["N", "4i", 0.2531, 0, 0.7518], ["N", "8j", 0.2464, 0.3311, 0.745]], "relaxed_in": "r²SCAN", "starting_structure": "a calculated one from the Alexandria database"}, "ground_state": {"method": "r²SCAN", "program": "dft", "energy_above_hull_meV_per_atom": 30}, "notes_on_the_results": {"notes": ["By their coarse meshes of k-points, the list's energies can be several meV off.", "Spins are opposed in 5/8 of the Mn–Mn pairs at 5.53 Å and in half at 6.38 Å.", "This is the lowest state found from seven collinear starts. The list's distances and energies, per Mn, are from rougher runs with fewer k-points, on the structure relaxed from parallel spins. With the two compared states relaxed and with the full k-points, this state lies 55 meV per Mn below parallel spins. The list leaves out further states, from −29 up."]}}